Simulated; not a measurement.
{"formula": "Cu3NbSe2S2", "space_group": "Cmm2", "property": "point defect", "of": {"defect": "Se on S's site"}, "method": {"name": "DD-RSH-CAM supercell at one k-point, with the atoms held where r²SCAN left them after a search in PBEsol, and corrected for its size", "program": "VASP 6.6.1, with our DFT code for the band gap and the permittivities, and pydefect 0.10.1 for the correction"}, "notes": ["Charges from +2 to −2 were calculated, in a supercell of 48 atoms whose images lie 9.8 Å apart. There, at one mean-value k-point, away from Γ, VASP relaxed 15 defect structures with PBEsol, and then, with r²SCAN, the best at each charge that the defect held. A relaxation stops, often at its first step in the second functional, once it is predicted to gain under 4 meV more in the first or 8 meV in the second, and that gain is counted. One that runs out of steps may have up to 50 meV left. The size correction (after Kumagai and Oba) uses a static permittivity of 6.8 to 6.9 by axis.", "An electron that might trap itself beside it wasn't sought. Only the nearest neighbours are listed, so longer bonds may be left out.", "The remaining notes are on the crystal's structure and ground state.", "r²SCAN puts Cu's and Ag's filled d levels too high, so such a compound's gap is typically 0.6 to 1.1 eV too narrow, and can close."], "values": {"host_band_gap_eV": 2.78, "stable_charges": [0], "transition_levels": []}, "structure": {"cell": {"a": 7.763, "b": 8.004, "c": 5.568}, "sites": [["Cu", "2a", 0, 0, 0], ["Cu", "4c", 0.25, 0.25, 0.4815], ["Nb", "2a", 0, 0, 0.4952], ["Se", "4d", 0.2585, 0, 0.7445], ["S", "4e", 0, 0.2344, 0.2519]], "relaxed_in": "r²SCAN", "starting_structure": "a calculated one from the Materials Project"}, "ground_state": {"method": "r²SCAN", "program": "our DFT code", "energy_above_hull_meV_per_atom": 0, "magnetic_order": "none"}, "notes_on_the_results": {"notes": ["VASP then ran DD-RSH-CAM on one of the defect's structures and on the perfect cell, with the atoms held. Those are the states that were stable in r²SCAN or might become so, and the hybrid hasn't tested any other charge. The valence-band top is the perfect cell's highest level, moved by r²SCAN's step from its k-point to the true top, and the gap of 2.8 eV is DD-RSH-CAM's by our DFT code. DD-RSH-CAM's share of exact exchange falls from 100% at short range to 15% at long range, which is the inverse of the crystal's electronic permittivity, and is half way between at 0.4 Å. Where a band edge is made of d levels whose shell isn't full, DD-RSH-CAM's gap can be far too wide: by 1 to 3 eV in the monoxides from MnO to NiO (Liu et al., 2020, J. Phys.: Condens. Matter 32, 015502). In our tests it is 0.7 eV too wide in TiO₂, whose shell is empty, and in LiCoO₂, whose cobalt has no moment, it is 6.5 eV where HSE06 gives 4.2. In our tests DD-RSH-CAM gives Cu₂O its measured gap, but makes those of CuCl, CuBr and CuI 0.5 to 0.8 eV too wide.", "The defect is neutral at every Fermi level, with no level found in the gap. No positive state was found to be stable in the gap. No negative state was found to be stable in the gap.", "Counting from the valence-band top, the study from r²SCAN's energies, in HSE06's gap of 2.3 eV, has no level in the gap.", "At a charge of 0, it has 3 Cu at 2.45 Å and 1 Nb at 2.46 Å, where S had 1 Nb at 2.31 Å and 3 Cu at 2.33 Å."], "on_the_method": {"known_error": "This sort of defect wasn't checked systematically, but donors' levels deeper than 0.1 eV were 0.4 eV from measured ones on average, and anion vacancies' 0.2 eV."}}, "run_times": {"this_property": ["Our DFT code, r²SCAN DFPT permittivity and Born charges with their ground state (8 atoms, 96 k-points, further k-points of its own for the field's response): 21 s on 16 vCPUs (AMD EPYC).", "Our DFT code, RPA@r²SCAN dielectric matrix at one q-point with its ground state (8 atoms, 2 k-points, 722 empty bands, 150 eV screening cutoff): 11 s on 16 vCPUs (AMD EPYC).", "Our DFT code, DD-RSH-CAM single point (8 atoms, 54 k-points): 45 s on 16 vCPUs (AMD EPYC).", "Our DFT code, DD-RSH-CAM's screened stand-in single point with band energies (8 atoms, 54 k-points, bands at 7 k-points): 83 s on 16 vCPUs (AMD EPYC).", "Our DFT code, r²SCAN single point (8 atoms, 48 k-points): 9 s on 4 vCPUs (AMD EPYC).", "Our DFT code, HSE06 single point with band energies (8 atoms, 54 k-points, bands at 7 k-points): 76 s on 16 vCPUs (AMD EPYC).", "Our DFT code, r²SCAN single point with band energies (8 atoms, 108 k-points, bands at 4 k-points): 10 s on 4 vCPUs (AMD EPYC).", "Our DFT code, r²SCAN DFPT Γ-point phonons, permittivity and Born charges with their ground state (8 atoms, 96 k-points, further k-points of its own for the field's response): 42 s on 16 vCPUs (AMD EPYC).", "pydefect, finite-size charge corrections, 12 runs: 2 to 4 s each on 4 vCPUs, summing to 30 s.", "Its runs, timed or not, include those on the perfect crystal, and the semilocal search for the defect's structures."]}}